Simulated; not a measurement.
{"formula": "Co2SnP", "space_group": "Pmmn", "property": "plasma frequency and Fermi velocity", "method": {"name": "r²SCAN", "program": "The DFT code and BoltzTraP2 26.3.1", "known_error": "In our tests on 28 metals, its plasma frequencies missed the measured ones by 13% in the median and were mostly too high, most of all in the magnets Fe and FeSn, at 1.7 and 2.6 times the measured."}, "notes": ["BoltzTraP2 interpolated the bands from 315 irreducible k-points. The sums over the Fermi surface are at 300 K, without spin–orbit coupling. The plasma frequency is Drude's, unscreened. All electrons are taken to have one mean free path λ, which isn't calculated. Correlations that make electrons heavier are left out.", "The remaining notes are on the crystal's structure and ground state.", "r²SCAN puts the magnetic metals Cr, Fe and Co too low in energy beside many of their compounds, so one that has been made can seem unstable, most of all where that element is among its competing phases. r²SCAN puts grey tin, the reference for Sn, about 0.1 eV per atom too far below white tin, the metal (against the real difference in Mehl et al., arXiv:2010.07168). So a metal's formation energy can be about 0.1 eV too high for each Sn atom, as our fit to measured intermetallics also finds, with a wide scatter. That changes its energy above the hull only where elemental Sn is a competing phase."], "structure": {"origin_choice": 2, "cell": {"a": 3.513, "b": 5.218, "c": 6.012}, "sites": [["Co", "4e", 0.25, 0.008, 0.1803], ["Sn", "2a", 0.25, 0.25, 0.5773], ["P", "2b", 0.25, 0.75, 0.898]], "relaxed_in": "r²SCAN", "starting_structure": "a calculated one from the Alexandria database"}, "values": {"plasma_frequency_eV": 4.04, "rms_fermi_velocity_1e5_m_per_s": 4.55, "resistivity_times_mean_free_path_1e-16_ohm_m2": 16.0, "lowest_plasma_frequency_eV": 3.58, "highest_plasma_frequency_eV": 4.79, "resistivity_times_mean_free_path_along_best_axis_1e-16_ohm_m2": 11.1, "resistivity_times_mean_free_path_along_worst_axis_1e-16_ohm_m2": 24.4}, "ground_state": {"method": "r²SCAN", "program": "dft", "energy_above_hull_meV_per_atom": 45, "magnetic_order": "none"}, "notes_on_the_results": {"notes": ["The plasma frequency is 4.79 eV along a, 3.63 along c and 3.58 along b, with a root mean square of 4.04. On their own k-mesh, these sums have 0.42 states per eV and atom at the Fermi level.", "The resistivity times λ is 11.1 × 10⁻¹⁶ Ω m² along a, 17.7 along c and 24.4 along b, with a harmonic mean of 16.0."]}, "run_times": {"this_property": ["r²SCAN single point with band energies (8 atoms, 400 k-points, bands at 128 k-points): 16 s on 4 vCPUs (AMD EPYC).", "r²SCAN single point with band energies, 2 runs (8 atoms, 400 k-points): 9 s (bands at 315 k-points) and 13 s (bands at 320 k-points) on 16 vCPUs (AMD EPYC).", "BoltzTraP2, band interpolation and Boltzmann transport, 2 runs (8 atoms, 6 bands): 5 s (128 irreducible k-points) and 5 s (315 irreducible k-points) on 4 vCPUs (AMD EPYC).", "Together these used 7.6 vCPU-minutes."]}}